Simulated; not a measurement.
{"formula": "NaInCl3", "space_group": "R3", "property": "spin–orbit splittings at the band edges", "method": {"name": "r²SCAN with spin–orbit coupling", "program": "dft", "known_error": "In our tests on 11 semiconductors with no atom heavier than tellurium, r²SCAN's split-off energies were typically 5% under the measured ones (in Carrier and Wei, arXiv:cond-mat/0403409), while its gaps are usually too narrow, and its spin splittings have had only one test against measurement (Sakano et al., arXiv:1205.3005)."}, "notes": ["The bands, and so the gap, were made self-consistent with spin–orbit coupling, with no atom moved.", "Coordinates of k are in the reciprocal axes of the conventional cell.", "The remaining notes are on the crystal's structure and ground state.", "The gap of a halide in r²SCAN+rVV10 is typically 25 to 35% too narrow, by our tests."], "structure": {"cell": {"a": 6.952, "c": 19.137}, "sites": [["Na", "3a", 0, 0, 0], ["Na", "3a", 0, 0, 0.4796], ["In", "3a", 0, 0, 0.1949], ["In", "3a", 0, 0, 0.6719], ["Cl", "9b", -0.0014, 0.3052, 0.7424], ["Cl", "9b", 0.0491, 0.7414, 0.5879]], "relaxed_in": "r²SCAN+rVV10", "starting_structure": "a calculated one from the Alexandria database"}, "values": {"r²SCAN_gap_without_the_coupling_eV": 2.85, "r²SCAN_gap_with_the_coupling_eV": 2.85, "valence_top_at": "near k = (0, 0.33, 1.42)", "conduction_bottom_at": "zone-boundary point k = (0.5, 0, 0.5)", "valence_spin_splitting_meV": 2, "conduction_spin_splitting_meV": 0, "conduction_spin_splitting_coefficient_α_eV_Å": 0.06}, "ground_state": {"method": "r²SCAN+rVV10", "program": "dft", "energy_above_hull_meV_per_atom": 32, "magnetic_order": "none"}, "notes_on_the_results": {"notes": ["Without the coupling, neither edge is a threefold level that lies clear of the other bands, so no split-off energy is given.", "Spins at the valence edge: the band's two branches lie 1.9 meV apart. The edge is a valley away from the k-points at which time reversal makes them meet, so it has no linear coefficient.", "Spins at the conduction edge: the band's two branches lie within 1 meV of each other. Near the zone-boundary point k = (0.5, 0, 0.5) they part by 2αk, with a linear coefficient α of 0.06 eV Å roughly along [3 1 1] and next to nothing across it. The spins keep mostly to one axis, roughly along [2 3 0]. Their component along it makes up 94% of their squared length, with each direction of k weighted by its splitting squared. The points that are equivalent to it, or nearly, have other axes, and over them all the share is 44%. Rashba's pattern makes up 37% of the spins' squared length, with the same weights."]}, "run_times": {"this_property": ["r²SCAN single point, 2 runs (10 atoms): 7 s (50 k-points) and 12 s (162 k-points) on 4 vCPUs.", "r²SCAN single point with band energies, 2 runs (10 atoms, 50 k-points): 9 s (bands at 33 k-points) and 18 s (bands at 42 k-points) on 4 vCPUs (AMD EPYC).", "r²SCAN+SOC single point with band energies (10 atoms, 50 k-points, with a search for the band edges over many further k-points): 19 s on 16 vCPUs (AMD EPYC).", "Together these used 8.1 vCPU-minutes."]}}